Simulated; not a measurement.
{"formula": "SrNi6As2", "space_group": "P4/mmm", "property": "magnetic moments under pressure", "method": {"name": "r²SCAN, from cells of slightly less and more volume with the shape and atoms relaxed, at 0 K", "program": "dft", "known_error": "In our tests of r²SCAN on three strongly magnetic metals, the net moment's fall with pressure was within 12% of the measured one in two of them, but three times too small in YFe₂, and in 29 crystals whose d ln m/d ln V was 1 or more, another meta-GGA found no magnetic order in half, and typically differed by a factor of two in the rest."}, "notes": ["The remaining notes are on the crystal's structure and ground state.", "r²SCAN can give a metal moments that are too large, or that the real one lacks, and can choose the wrong order."], "caution": "Some of these results are doubtful; see the notes after them.", "structure": {"cell": {"a": 4.02, "c": 8.316}, "sites": [["Sr", "1a", 0, 0, 0], ["Ni", "1b", 0, 0, 0.5], ["Ni", "1d", 0.5, 0.5, 0.5], ["Ni", "4i", 0, 0.5, 0.3379], ["As", "2h", 0.5, 0.5, 0.1988]], "relaxed_in": "r²SCAN", "starting_structure": "a calculated one from the Alexandria database"}, "values": {"log_moment_slope_with_log_volume": null, "hydrostatic_bulk_modulus_GPa": 89.9}, "ground_state": {"method": "r²SCAN", "program": "dft", "energy_above_hull_meV_per_atom": 93, "magnetic_order": "ferromagnetic"}, "notes_on_the_results": {"notes": ["With 2% less and more volume (steps of 0.02 in ln V), and the shape and atoms relaxed, in the same magnetic order, the pressure changes by +1.86 and −1.73 GPa, which is a bulk modulus of 89.9 GPa. Each 1% of volume changes a by 0.20% and c by 0.61%.", "The integral of the spin density's size, which is 0.28 μB per atom, changes by −0.11% when squeezed and by +1.03% when stretched. Those make no single slope, as where the spin state changes. The squeezed side alone gives a d ln m/d ln V of 0.06 and the stretched side 0.52, and neither counts as a result."]}, "run_times": {"this_property": ["r²SCAN relaxation in a fixed cell, 5 runs (9 atoms, 648 k-points, spin-polarised): from 23 s (2 steps) to 72 s (3 steps) on 16 vCPUs (Intel Xeon), summing to 3.5 min."]}}